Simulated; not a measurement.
{"formula": "AgMg2GaTe4", "space_group": "I-42m", "property": "point defect", "of": {"defect": "Te vacancy"}, "method": {"name": "r²SCAN+rVV10 supercell at one k-point, searched from several starting structures in PBEsol, corrected for its size, and set against HSE06's band edges", "program": "VASP 6.6.1, with our DFT code for the band edges and the permittivity, and pydefect 0.10.1 for the correction", "known_error": "Seven anion vacancies' levels were 0.6 eV from measured ones on average; formation energies were 0.5 eV off for Schottky and Frenkel pairs, nearly all in halides, and a like calculation of neutral oxygen vacancies was 0.8 eV off."}, "notes": ["Charges from +2 to 0 were calculated, in a supercell of 48 atoms whose images lie 11.9 Å apart. There, at one mean-value k-point, away from Γ, VASP relaxed seven defect structures with PBEsol, and then, with r²SCAN+rVV10, the best at each charge that the defect held. A relaxation stops, often at its first step in the second functional, once it is predicted to gain under 4 meV more in the first or 8 meV in the second, and that gain is counted. One that runs out of steps may have up to 50 meV left. The size correction (after Kumagai and Oba) uses a static permittivity of 8.9.", "Only the nearest neighbours are listed, so longer bonds may be left out.", "The remaining notes are on the crystal's structure and ground state.", "r²SCAN+rVV10 puts Cu's and Ag's filled d levels too high, so such a compound's gap is typically 0.6 to 1.1 eV too narrow, and can close.", "With spin–orbit coupling a gap in r²SCAN+rVV10 is usually too narrow, so it needn't be nearer the real one than the gap without."], "caution": "Some of these results are doubtful; see the notes after them.", "values": {"host_band_gap_eV": 2.18, "stable_charges": null, "transition_levels": [{"charges": "+2/0", "above_valence_band_eV": 0.7, "below_conduction_band_eV": 1.48}], "formation_energy_with_fermi_level_at_valence_band_top_eV": {"+2": 1.17, "+1": 2.27, "0": 2.57}, "formation_energy_with_fermi_level_in_mid_gap_eV": 2.57, "growth_for_these_energies": {"favours_the_defect": "most", "chemical_potentials_from_elements_at_0_K_eV": {"Te": -0.37}, "in_equilibrium_with": ["the phases into which the crystal would decompose, in its place", "elemental Ag", "solid AgGaTe₂ from the Materials Project", "solid GaTe from the Materials Project"]}, "opposite_growth": {"chemical_potentials_from_elements_at_0_K_eV": {"Te": -0.09}, "in_equilibrium_with": ["the phases into which the crystal would decompose, in its place", "solid MgTe from the Materials Project", "solid MgTe₂ from the Materials Project"], "adds_to_formation_energy_eV": 0.29}, "capture_of_a_carrier": {"charge_before": 1, "captures": "hole", "zero_phonon_line_eV": 1.09, "relaxation_energy_eV": 0.62, "mean_phonon_energy_meV": 13, "huang_rhys_factor": 48.6, "classical_barrier_to_nonradiative_capture_eV": 0.09, "emission_peak_if_radiative_eV": 0.47, "emission_width_at_300_K_eV": 0.43}}, "structure": {"cell": {"a": 6.403, "c": 12.398}, "sites": [["Ag", "2a", 0, 0, 0], ["Mg", "4d", 0, 0.5, 0.25], ["Ga", "2b", 0, 0, 0.5], ["Te", "8i", 0.2383, 0.2383, 0.3792]], "relaxed_in": "r²SCAN+rVV10", "starting_structure": "a calculated one from the Alexandria database"}, "ground_state": {"method": "r²SCAN+rVV10", "program": "our DFT code", "energy_above_hull_meV_per_atom": 15, "magnetic_order": "none"}, "notes_on_the_results": {"notes": ["Aligned by the mean electrostatic potential, HSE06's valence-band top lies 0.29 eV below r²SCAN+rVV10's, and its conduction-band bottom 0.16 eV above r²SCAN+rVV10's, whose gap is 1.73 eV with the supercell's settings. These values leave out spin–orbit coupling, which narrows the ground state's gap by 0.20 eV. Unless it is said below, a deep level stays put while those edges move, so its depth changes by that edge's shift.", "The level (+2/0) takes more than one electron at once (negative U), and there the charge +1 lies 0.40 eV higher.", "At a charge of +2, its nearest Ga (at first 2.63 Å away) moves about 0.7 Å outwards, its 2 nearest Mg (at first 2.78 Å away) move about 0.75 Å outwards, and its nearest Ag (at first 2.80 Å away) moves about 0.7 Å outwards. At a charge of 0, its nearest Ga (at first 2.63 Å away) moves about 0.65 Å inwards, its 2 nearest Mg (at first 2.78 Å away) move by up to 0.6 Å outwards and 0.6 Å inwards, and its nearest Ag (at first 2.80 Å away) moves about 0.65 Å outwards.", "These energies put the crystal 15 meV per atom above its competing phases of other formulas, which is within the functional's error, so it is taken as level with them, which narrows the chemical potentials' range or fixes them.", "At a charge of +1 the defect can capture a hole from the valence-band top, which frees 1.09 eV. The atoms then move, by 9.3 amu^½ Å in mass-weighted distance, and give 0.62 eV to phonons, so the emission peaks at 0.47 eV. By the forces that set off that motion, the phonons' mean energy is 13 meV, and so the Huang–Rhys factor is 49. That makes the band 0.21 eV wide at half its height in the cold, and 0.43 eV at 300 K. The two states' parabolas cross 0.09 eV up, which is the classical barrier to capture without light. Any error in HSE06's gap passes into these energies. This capture is at the level (+2/+1), 1.09 eV above the valence-band top and 1.08 eV below the conduction-band bottom. That isn't among the levels above, since the state at a charge of +1 misses being stable by 0.40 eV where it comes nearest. In that state, with one unpaired electron and 40% of the atoms' spin on one Ga, one Ga atom nearby moves 1.6 Å away from the site, and then has 3 Te at 2.66 Å and 1 Ag at 3.04 Å. Stiff modes rule the phonons' mean energy, so the Huang–Rhys factor is a lower bound. In our tests in GaN, this method's emission peaks were 0.15 to 0.9 eV too low.", "No run was made at a negative charge, since the search stops where PBEsol shows no level of the defect's own for more electrons, so such a state isn't ruled out.", "A separate search, for the crystal's doping limits, found this defect lower, with a formation energy at the valence-band top of 4.10 eV at a charge of −1, 6.19 eV at −2 and 8.80 eV at −3. So which charges are stable isn't settled, nor is any level or energy that this undercuts.", "These numbers aren't settled, and are only for information. The charges that came out stable are +2 and 0."]}, "run_times": {"this_property": ["Our DFT code, r²SCAN single point, 2 runs (8 atoms): 10 s (36 k-points) and 12 s (147 k-points) on 4 vCPUs (AMD EPYC).", "Our DFT code, r²SCAN single point with band energies, 3 runs (8 atoms): from 8 s (36 k-points, bands at 3 k-points) to 14 s (36 k-points, bands at 39 k-points) on 4 vCPUs (AMD EPYC), summing to 35 s.", "Our DFT code, HSE06 single point with band energies (8 atoms, 75 k-points, bands at 2 k-points): 93 s on 16 vCPUs (AMD EPYC).", "Our DFT code, r²SCAN DFPT Γ-point phonons, permittivity and Born charges with their ground state (8 atoms, 75 k-points, 7×7×7 k-mesh for the density and further k-points of its own for the field's response): 78 s on 16 vCPUs (AMD EPYC).", "pydefect, finite-size charge corrections, 8 runs: 2 to 3 s each on 4 vCPUs, summing to 19 s.", "Its runs, timed or not, include those on the perfect crystal, and any on an element, but not those behind its hull of competing phases."]}}